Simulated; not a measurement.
{"formula": "FeAmTeO6", "space_group": "P-31c", "property": "relaxed structure and formation energy", "method": {"name": "r²SCAN+U (U = 2.5 eV on Fe)", "program": "dft", "known_error": "On oxides and halides with a U in our tests, it missed measured formation enthalpies by 0.03 eV per atom and volumes by 1% on average."}, "notes": ["DFT took every step of the relaxation. No distortion of lower symmetry was looked for, except any that an order of spins or orbitals brings, so the crystal may be unstable against one.", "The values with spin–orbit coupling rest on a further run, with no atom moved and the spins started along c. All the others leave it out. With Pa to Cm we haven't tested the coupling's effect on the formation energy against measurement, and it can differ much between functionals and between programs.", "The hull is built from a list of measured and predicted phases of these elements, in the same method. Most of those were relaxed by a learned potential and then loosely by DFT, which in a few left the potential's cell as it was.", "The energies of the metals with a U, and of O₂, F₂ and Cl₂, each have a shift that is fitted to measured formation enthalpies.", "The density takes Am's mass number as 243.", "Our list of phases has no other structure of this formula, so none was compared.", "Nearly all the compounds of Am from which the hull is built are copies of like elements' compounds, so a missing competing phase is likelier than usual.", "A partly filled 5f shell has several states in r²SCAN, and a calculation can end in one that is up to 0.1 eV per atom above the lowest, with another gap and another ranking of the magnetic orders. In our tests against measurement, r²SCAN bound trivalent americium too weakly, by about 0.8 eV for each Am atom, and tetravalent by 0.4. So it can make americium divalent where it really isn't.", "The moments on americium are the spins alone, without the orbital moment. In trivalent americium, the usual kind, the orbital moment cancels the spin, so americium may really have no moment.", "Americium has no stable isotope, so this crystal is radioactive.", "Its two gaps alone don't show whether spin–orbit coupling has inverted the bands.", "With spin–orbit coupling a gap in r²SCAN+U is usually too narrow, unless the bands are inverted, so it needn't be nearer the real one than the gap without.", "r²SCAN+U can choose the wrong magnetic order, or give one to a crystal that really has none."], "structure": {"cell": {"a": 5.2, "c": 10.088}, "sites": [["Fe", "2c", "1/3", "2/3", 0.25], ["Am", "2b", 0, 0, 0], ["Te", "2d", "2/3", "1/3", 0.25], ["O", "12i", 0.0142, 0.3739, 0.6426]], "relaxed_in": "r²SCAN+U (U = 2.5 eV on Fe)", "before_relaxation": {"source": "a guess, made by putting other elements into another crystal's structure, with its cell estimated from like compounds, by learned potentials and a fit to DFT's volumes", "left_out_as_compressed": true, "compared_with": "the relaxed cell, which is over 3% larger"}}, "values": {"formation_energy_eV_per_atom": -2.012, "energy_above_hull_meV_per_atom": 0, "band_gap_eV": 0.56, "gap_is_direct": true, "least_direct_gap_eV": 0.56, "density_g_per_cm3": 7.35, "volume_Å3_per_atom": 13.12, "magnetic_order": "ferrimagnetic", "kind_of_order_is_decided_in_this_method": true, "net_moment_μB_per_formula_unit": 1.0, "formation_energy_with_spin_orbit_eV_per_atom": -2.018, "band_gap_with_spin_orbit_eV": 0.35, "dimensions_of_bonding": 3, "is_polar": false, "nearest_neighbours_Å": {"Te–O": 1.93, "Fe–O": 2.03, "Am–O": 2.39}, "neighbours": {"Fe": "6 O at 2.03 Å [FeO₆ octahedron, angles 79 to 94°]", "Am": "6 O at 2.39 Å [AmO₆ octahedron]", "Te": "6 O at 1.93 Å [TeO₆ octahedron, angles 84 to 94°]", "O": "1 Te at 1.93 Å, 1 Fe at 2.03 Å (Te–O–Fe 99°) and 1 Am at 2.39 Å"}, "shortest_distances_of_other_pairs_Å": {"Fe–Am": 3.92}, "lowest_mixture_of_other_formulas": [{"formula": "Fe2TeO6", "space_group": "P4_2/mnm", "share_of_atoms": 0.5, "formation_energy_eV_per_atom": -1.507, "structure_is_from": "the Materials Project"}, {"formula": "AmO2", "space_group": "Fm-3m", "share_of_atoms": 0.333, "formation_energy_eV_per_atom": -3.191}, {"formula": "TeO2", "space_group": "P2_12_12_1", "share_of_atoms": 0.167, "formation_energy_eV_per_atom": -1.158, "structure_is_from": "our own calculations"}], "energy_above_that_mixture_meV_per_atom": -3}, "notes_on_the_results": {"notes": ["Through its 6 O, Fe shares edges with 3 Te, and corners with 6 Am. Through its 6 O, Am shares corners with 6 Fe and 6 Te. Through its 6 O, Te shares edges with 3 Fe, and corners with 6 Am.", "The formation energy is relative to Fe's fitted energy, distorted double hcp Am (antiferromagnetic in r²SCAN, unlike the real metal), trigonal Te and O₂'s fitted energy.", "The TeO₂ in the mixture lies 2 meV per atom below its usual form, which is in space group P4_32_12 (COD 1530871).", "The relaxed crystal is itself among the listed phases, one built by analogy with a form of LaFeTeO₆.", "A distortion to a lower symmetry strains the crystal by up to 0.6% and shifts atoms by up to 0.04 Å, which is averaged out in the structure that is given. Before that averaging, Am has 6 O (2 at 2.36, 2 at 2.40 and 2 at 2.41 Å).", "Occupations of the d shells' natural orbitals, out of 1 for each spin, with U = 2.5 eV on Fe: Fe, majority 1.00 × 3, 0.99 × 2 and minority 0.26 × 2, 0.09 × 2, 0.07.", "The band gap is direct, at a point near k = (0.34, −0.17, 0.36). Both edges of the gap belong to the majority spin. r²SCAN puts the filled 5f levels of americium too high and the empty ones too low, so the real gap may be much wider than r²SCAN's, as it was by 1.5 to 2 eV in our tests of three dioxides. Here k is in the reciprocal axes of the conventional cell."]}, "run_times": {"relaxation_and_ground_state": ["r²SCAN+U single point, 4 runs (18 atoms, spin-polarised): from 23 s (108 k-points, light settings) to 39 s (48 k-points) on 4 vCPUs, summing to 2.2 min.", "r²SCAN+U single point, 24 runs (spin-polarised): from 15 s (18 atoms, 150 k-points, light settings) to 4.3 min (36 atoms, 96 k-points, light settings) on 16 vCPUs, summing to 35 min.", "r²SCAN+U search for the lowest filling of the orbitals (18 atoms, 12 k-points, spin-polarised, light settings): 2.7 min on 4 vCPUs (Intel Xeon).", "r²SCAN+U relaxation, 5 runs (spin-polarised): from 2.2 min (18 atoms, 256 k-points, 7 steps) to 15 min (36 atoms, 54 k-points, 8 steps) on 16 vCPUs, summing to 36 min.", "r²SCAN+U single point with band energies, 4 runs (18 atoms, spin-polarised): from 39 s (60 k-points, bands at 18 k-points) to 1.7 min (180 k-points, bands at 11 k-points) on 16 vCPUs, summing to 4.9 min.", "r²SCAN+U+SOC single point with band energies, 2 runs (18 atoms, 60 k-points): 6.8 min (bands at 18 k-points) and 13 min (with a search for the band edges over many further k-points) on 16 vCPUs (Intel Xeon).", "Together these used 26 vCPU-hours."]}}